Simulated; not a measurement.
{"formula": "UPdPt6", "space_group": "P4/mmm", "property": "magnetic ground state among collinear orders", "method": {"name": "r²SCAN", "program": "dft", "known_error": "On compounds of Ce, Yb and the actinides in our tests, it told rightly whether a magnet has a net moment or is an antiferromagnet in 29 of 41, and gave moments to 30 of 43 that have no magnetic order. Its competing phases and elements may have used any of our builds. Put on one zero, their energies agreed within 0.13 meV per atom in nine of ten, but about one magnetic run in fifty ended in another state."}, "notes": ["The moments are spins alone, and a site's is that within a sphere whose radius is about 0.4 of its atom's shortest bond.", "A label such as Pt2 counts that element's sites, in the structure's order.", "The values with spin–orbit coupling rest on a further run, with no atom moved and the spins started along c. All the others leave it out. A small change in an actinide's spin doesn't show that the coupling matters little.", "A partly filled 5f shell has several states in r²SCAN, and a calculation can end in one that is up to 0.1 eV per atom above the lowest, with another gap and another ranking of the magnetic orders. In our tests, r²SCAN's volumes for metals with moments on uranium ran from 4% too small to 7% too large.", "The moments on uranium are the spins alone, without the orbital moment, which opposes the spin and is usually as large or larger. The real moments on uranium, and their order, may be quite different, and in many such metals they vanish.", "DFT can miss strong correlation in the 5f bands of uranium, so the real states at the Fermi level may be quite different.", "r²SCAN can give a metal moments that are too large, or that the real one lacks, and can choose the wrong order."], "caution": "Some of these results are doubtful; see the notes after them.", "values": {"magnetic_order": "antiferromagnetic", "kind_of_order_is_decided_in_this_method": true, "net_moment_μB_per_formula_unit": 0.0, "site_moments_μB": {"U": [1.09, -1.09], "Pt2": [0.04, -0.04]}, "with_spin_orbit": {"sizes_of_spin_moments_μB": {"U": 0.39}}, "without_it_on_the_same_k_points": {"sizes_of_spin_moments_μB": {"U": 1.07}}, "list_of_orders_from_another_structure_or_filling": [{"order": "spins opposed in all of the U–U pairs at 4.06 Å and half at 5.69 Å", "energy_meV_per_magnetic_atom": -27}, {"order": "the ground state's order (spins opposed in none of the U–U pairs at 4.06 Å and half at 5.69 Å)", "energy_meV_per_magnetic_atom": -27}, {"order": "parallel spins", "energy_meV_per_magnetic_atom": 0}, {"order": "spins opposed in none of the U–U pairs at 4.06 Å and all at 5.69 Å", "energy_meV_per_magnetic_atom": 0.8}]}, "structure": {"cell": {"a": 5.684, "c": 4.06}, "sites": [["U", "1a", 0, 0, 0], ["Pd", "1c", 0.5, 0.5, 0], ["Pt", "2f", 0, 0.5, 0], ["Pt", "4k", 0.2514, 0.2514, 0.5]], "relaxed_in": "r²SCAN", "starting_structure": "a calculated one from the Alexandria database"}, "ground_state": {"method": "r²SCAN", "program": "dft", "energy_above_hull_meV_per_atom": 6}, "notes_on_the_results": {"notes": ["By their coarse meshes of k-points, the list's energies can be several meV off.", "Spins are parallel out to 4.06 Å, and opposed in half of the U–U pairs at 5.68 Å and in half at 6.98 Å. The spins form alternating (100) layers, 5.7 Å apart.", "This is the lowest state found from seven collinear starts. The list's distances and energies, per U, are from rougher runs with fewer k-points, on the structure to which parallel spins first relaxed. With the two compared states relaxed and with the full k-points, this state lies 4.4 meV per U below parallel spins. The order that is lowest in the list ends 3.9 meV per U above this one. The list leaves out further states, from +5.2 up.", "Parallel spins gain 31 meV per U by a distortion that changes the crystal's symmetry, to which an opposed order led, and the comparison allows for that. Much of that gain may come from another filling of the f orbitals, and not from the atoms' moves.", "The list is from before parallel spins gained 31 meV per U, so its differences hold much of that gain, and aren't couplings of the spins.", "Spin–orbit coupling takes the ground state's density of states at the Fermi level from 0.72 to 0.94 per eV per atom. So large a change may come from a sharp peak, and is then unreliable."]}}